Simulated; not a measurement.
{"formula": "NiSiSe3", "space_group": "C2/m", "property": "lattice thermal conductivity", "of": {"temperature_K": 300}, "method": {"name": "the phonons' Boltzmann equation with three-phonon, four-phonon and isotope scattering, and wave-like tunnelling between branches, on forces from r²SCAN+rVV10", "program": "The DFT code, phono3py 4.13 and FourPhonon 1.3, with our own scripts for the force constants", "known_error": "In our test of r²SCAN+rVV10 near 300 K on 14 crystals of layers or chains, and none of molecules, it was typically a factor of 1.4 from the measured value, and mostly too high."}, "notes": ["The crystal is taken as perfectly ordered, and any mixing of its elements on one kind of site, as in a solid solution, would usually lower the conductivity, and greatly if their masses differ widely.", "The conductivity is a mean over directions, for the perfect lattice as it is at 0 K, whether or not that survives to this temperature.", "The force constants were fitted to the forces in 142 randomly displaced supercells, with Born charges found by perturbation theory with r²SCAN.", "Across weak bonds the value is the least sure: in three layered crystals, other random supercells moved it by 11 to 24%, and the ratio of the best direction to the worst by up to 37%.", "The strongest bonds set the cubic forces' share, which says little of a loosely held atom.", "The carriers' medians are weighted by the heat that each mode carries, and that of the free path needn't be the product of the other two. These medians follow whichever modes still carry the heat, so more scattering can raise them.", "The carriers' speed along a direction is only its part that way, and the figures that name no direction are of the mean.", "Branches are counted from the lowest at each wavevector.", "The phonons' mesh has 1,190 wavevectors, and a listed mode's share of the heat is that of all its equivalent wavevectors together. The modes nearest Γ also stand for the longer waves that the mesh misses, so their shares, and those of the lowest frequencies, depend on the mesh.", "Tunnelling between branches is in the conductivity, and is left out of the shares of the heat and of the medians.", "The grains' walls are taken to scatter every phonon. The values by axis within one grain include tunnelling.", "An element's sites are numbered in the order in which the structure lists them.", "Wavevectors q are in the reciprocal axes of the conventional cell."], "caution": "The crystal's structure or ground state is in some doubt; see the notes after the results.", "values": {"conductivity_W_per_m_K": 9.4, "conductivity_by_axis_W_per_m_K": {"a": 1.0, "b": 26, "c": 1.2}, "isotopically_pure_conductivity_W_per_m_K": 10, "conductivity_in_100_nm_grains_W_per_m_K": 6.3, "conductivity_by_axis_within_one_100_nm_grain_W_per_m_K": {"a": 0.62, "b": 18, "c": 0.76}, "frequency_below_which_heat_is_carried_in_100_nm_grains_cm-1": {"50%": 73, "90%": 139}, "percent_of_heat_by_the_lowest_three_branches_in_100_nm_grains": 35, "lattice_thermal_diffusivity_mm2_per_s": 5.7, "isochoric_heat_capacity_MJ_per_m3_K": 1.64, "heat_carriers": {"median_free_path_nm": 38, "median_speed_km_per_s": 2.4, "median_lifetime_ps": 15, "percent_of_heat_capacity_that_carries_half_the_heat": 4.3}, "heat_carriers_along_the_best_direction": {"median_speed_km_per_s": 2.5, "median_lifetime_ps": 13, "percent_of_heat_capacity_that_carries_half_the_heat": 4.0}, "heat_carriers_along_the_worst_direction": {"median_speed_km_per_s": 1.0, "median_lifetime_ps": 27, "percent_of_heat_capacity_that_carries_half_the_heat": 0.25}, "frequency_below_which_heat_is_carried_cm-1": {"50%": 66, "90%": 130}, "percent_of_heat_by_frequency_cm-1": {"0 to 40": 28, "40 to 60": 16, "60 to 80": 15, "80 to 100": 11, "100 to 120": 14, "120 to 140": 9, "140 to 160": 3, "over 160": 4}, "percent_of_heat_by_branch": {"1": 11, "2": 12, "3": 20, "4": 5, "5": 8, "6": 9, "7 to 30": 34}, "modes_that_carry_the_most_heat": [{"branch": 3, "at": "q = (1/5, 1/17, −1/7)", "equivalent_wavevectors": 4, "frequency_cm-1": 34, "speed_km_per_s": 5.0, "lifetime_ps": 41, "percent_of_heat": 1.3}, {"branch": 3, "at": "q = (1/5, 1/17, 0)", "equivalent_wavevectors": 4, "frequency_cm-1": 33, "speed_km_per_s": 5.0, "lifetime_ps": 39, "percent_of_heat": 1.2}, {"branch": 3, "at": "q = (0, 1/17, 0)", "equivalent_wavevectors": 2, "frequency_cm-1": 32, "speed_km_per_s": 5.1, "lifetime_ps": 44, "percent_of_heat": 1.0}, {"branch": 3, "at": "q = (2/5, 1/17, −1/7)", "equivalent_wavevectors": 4, "frequency_cm-1": 35, "speed_km_per_s": 4.8, "lifetime_ps": 34, "percent_of_heat": 0.8}, {"branch": 3, "at": "q = (0, 1/17, 1/7)", "equivalent_wavevectors": 4, "frequency_cm-1": 34, "speed_km_per_s": 4.7, "lifetime_ps": 27, "percent_of_heat": 0.8}, {"branch": 3, "at": "q = (1/5, 1/17, −2/7)", "equivalent_wavevectors": 4, "frequency_cm-1": 37, "speed_km_per_s": 4.4, "lifetime_ps": 32, "percent_of_heat": 0.6}, {"branch": 3, "at": "q = (1/5, 1/17, 1/7)", "equivalent_wavevectors": 4, "frequency_cm-1": 36, "speed_km_per_s": 4.3, "lifetime_ps": 29, "percent_of_heat": 0.6}, {"branch": 3, "at": "q = (0, 1/17, 2/7)", "equivalent_wavevectors": 4, "frequency_cm-1": 38, "speed_km_per_s": 4.3, "lifetime_ps": 29, "percent_of_heat": 0.5}], "heat_capacity_weighted_anharmonic_linewidth_percent_of_frequency": 0.81, "cubic_forces_at_classical_thermal_displacements_percent_of_harmonic": 17, "four_phonon_percent_of_heat_carrying_phonons_scattering": 12, "tunnelling_percent_of_conductivity": 1}, "structure": {"cell": {"a": 14.608, "b": 3.471, "c": 9.263, "beta": 104.57}, "sites": [["Ni", "4i", 0.1121, 0, 0.4678], ["Si", "4i", 0.414, 0, 0.2052], ["Se", "4i", 0.1286, 0, 0.9575], ["Se", "4i", 0.3215, 0, 0.3716], ["Se", "4i", 0.425, 0, 0.703]], "relaxed_in": "r²SCAN+rVV10", "starting_structure": "a calculated one from the Alexandria database"}, "ground_state": {"method": "r²SCAN+rVV10", "program": "dft", "energy_above_hull_meV_per_atom": 56, "magnetic_order": "none"}, "notes_on_the_results": {"notes": ["The conductivity would be 21% higher without four-phonon scattering, and 19% lower in the relaxation-time approximation.", "Our own correction for the longest sound waves, which phono3py's mesh samples poorly, gives 4% of the conductivity.", "By the fitted force constants, the lowest optical mode at Γ is 35 cm⁻¹, with 82% of its kinetic energy on Se (46% on Se3 and 31% on Se2) and 16% on Ni; and the lowest mode of the waves that double the cell, at the zone-boundary point q = (1, 0, 0), is 14 cm⁻¹, moving the atoms mostly along c, with 73% of its kinetic energy on Se (25% on Se3 and 25% on Se1) and 19% on Ni. Under 40 cm⁻¹ the fit can be off by tens of cm⁻¹, and can hide a weak instability. A mode can be low because its atoms are heavy, so these shares needn't show which atom is held most loosely.", "A separate calculation of its harmonic spectrum, by frozen waves, found no imaginary mode at its own wavevectors.", "The remaining notes are on the crystal's structure and ground state.", "The crystal's relaxation moved far from the starting structure.", "At its size, the gap in r²SCAN+rVV10 is typically 20 to 40% too narrow, by our tests, and can be under half the real one."]}, "run_times": {"this_property": ["Drawing of randomly displaced supercells: 1 s on 4 vCPUs (Intel Xeon).", "r²SCAN+rVV10 single point, 128 runs: from 5 s (30 atoms, 10 k-points) to 53 s (30 atoms, 3×3×3 k-mesh) on 16 vCPUs, summing to 44 min.", "r²SCAN+rVV10 single point, 18 runs (30 atoms, 2×2×2 k-mesh): 12 to 38 s each on 4 vCPUs, summing to 8.5 min.", "r²SCAN DFPT permittivity and Born charges with their ground state (10 atoms, 120 k-points, further k-points of its own for the field's response): 1.9 min on 16 vCPUs (Intel Xeon).", "phono3py and FourPhonon, phonon Boltzmann transport with three-phonon scattering and randomly sampled four-phonon processes, after a fit of force constants to given forces (10 atoms, 1,190 three-phonon q-points): 8.1 min on 16 vCPUs (AMD EPYC).", "Together these used 15 vCPU-hours."]}}